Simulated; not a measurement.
{"formula": "Zr2P", "space_group": "Cmmm", "property": "relaxed structure and formation energy", "method": {"name": "r²SCAN", "program": "dft", "known_error": "On compounds other than oxides and halides in our tests, it missed measured formation enthalpies by 0.06 eV per atom and volumes by 1.6% on average. Its competing phases and elements may have used any of our builds. Put on one zero, their energies agreed within 0.13 meV per atom in nine of ten, but about one magnetic run in fifty ended in another state."}, "notes": ["A learned potential took the relaxation's first steps, and DFT finished it. No distortion of lower symmetry was looked for, except any that an order of spins or orbitals brings, so the crystal may be unstable against one.", "The hull is built from a list of measured and predicted phases of these elements, in the same method. Most of those were relaxed by a learned potential and then loosely by DFT, which in a few left the potential's cell as it was.", "In our tests the cohesive energies of 22 transition metals missed by 0.4 eV per atom on average, and a compound carries its elements' errors in proportion.", "The states at the Fermi level are averaged over about 0.1 eV.", "A label such as Zr1 counts that element's sites, in the structure's order.", "The formation energy is relative to ω-Zr (lower in r²SCAN than its usual form) and black P (measured enthalpies usually start from red P or else from white P, which lies higher)."], "structure": {"cell": {"a": 19.122, "b": 29.575, "c": 3.633}, "sites": [["Zr", "4e", 0.25, 0.25, 0], ["Zr", "4g", 0.1065, 0, 0], ["Zr", "4g", 0.3836, 0, 0], ["Zr", "4h", 0.25, 0, 0.5], ["Zr", "4i", 0, 0.2216, 0], ["Zr", "4j", 0, 0.058, 0.5], ["Zr", "4j", 0, 0.3085, 0.5], ["Zr", "4j", 0, 0.4485, 0.5], ["Zr", "8p", 0.0806, 0.3815, 0], ["Zr", "8p", 0.0896, 0.1216, 0], ["Zr", "8p", 0.2476, 0.0828, 0], ["Zr", "8q", 0.1297, 0.2166, 0.5], ["Zr", "8q", 0.1891, 0.3304, 0.5], ["P", "4j", 0, 0.1557, 0.5], ["P", "8p", 0.107, 0.2855, 0], ["P", "8p", 0.2056, 0.1672, 0], ["P", "8q", 0.1444, 0.0631, 0.5], ["P", "8q", 0.1502, 0.431, 0.5]], "relaxed_in": "r²SCAN", "before_relaxation": {"source": "a calculated one from the Materials Project", "space_group": "Cmmm", "cell": {"a": 19.154, "b": 29.62, "c": 3.638}, "sites": [["Zr", "4e", 0.25, 0.25, 0], ["Zr", "4g", 0.1066, 0, 0], ["Zr", "4g", 0.3842, 0, 0], ["Zr", "4h", 0.2506, 0, 0.5], ["Zr", "4i", 0, 0.2211, 0], ["Zr", "4j", 0, 0.0578, 0.5], ["Zr", "4j", 0, 0.3076, 0.5], ["Zr", "4j", 0, 0.4478, 0.5], ["Zr", "8p", 0.0806, 0.3812, 0], ["Zr", "8p", 0.0896, 0.1212, 0], ["Zr", "8p", 0.2479, 0.0827, 0], ["Zr", "8q", 0.1299, 0.2158, 0.5], ["Zr", "8q", 0.1887, 0.3299, 0.5], ["P", "4j", 0, 0.1553, 0.5], ["P", "8p", 0.1069, 0.2849, 0], ["P", "8p", 0.2059, 0.1669, 0], ["P", "8q", 0.1449, 0.0631, 0.5], ["P", "8q", 0.1495, 0.4311, 0.5]]}}, "values": {"formation_energy_eV_per_atom": -1.189, "energy_above_hull_meV_per_atom": 6, "cohesive_energy_eV_per_atom": 6.11, "band_gap_eV": 0.0, "states_at_fermi_level_per_eV_per_atom": 0.67, "unenhanced_sommerfeld_coefficient_mJ_per_K2_per_mol_of_atoms": 1.59, "density_g_per_cm3": 6.21, "volume_Å3_per_atom": 19.02, "magnetic_order": "none", "dimensions_of_bonding": 3, "is_polar": false, "nearest_neighbours_Å": {"Zr–P": 2.59}, "neighbours": {"Zr1": "4 P (2 at 2.59 and 2 at 2.93 Å, the nearest two 180° apart) and 10 Zr (4 at 3.09, 4 at 3.21 and 2 at 3.63 Å)", "Zr2": "4 P at 2.70 Å and 12 Zr at 3.22 to 3.64 Å", "Zr3": "4 P at 2.81 Å and 12 Zr at 3.14 to 3.63 Å", "Zr4": "4 P (2 at 2.75 and 2 at 2.79 Å) and 10 Zr at 3.05 to 3.63 Å", "Zr5": "4 P (2 at 2.66 and 2 at 2.78 Å) and 10 Zr at 3.08 to 3.63 Å", "Zr6": "3 P (2 at 2.77 and 1 at 2.89 Å) and 11 Zr at 3.13 to 3.63 Å", "Zr7": "4 P at 2.82 Å and 12 Zr (6 at 3.15 to 3.22 and 6 at 3.63 to 3.68 Å)", "Zr8": "2 P at 2.92 Å and 11 Zr at 3.04 to 3.63 Å", "Zr9": "3 P (2 at 2.69 and 1 at 2.88 Å) and 11 Zr at 3.08 to 3.63 Å", "Zr10 and Zr11": "5 P at 2.60 to 2.74 Å and 10 Zr at 3.05 to 3.64 Å", "Zr12 and Zr13": "5 P at 2.71 to 3.07 Å and 11 Zr at 3.08 to 3.73 Å", "P1, P2 and P5": "9 Zr at 2.66 to 3.07 Å", "P3": "7 Zr at 2.59 to 2.75 Å", "P4": "8 Zr at 2.70 to 2.77 Å"}, "lowest_mixture_of_other_formulas": [{"formula": "Zr7P4", "space_group": "C2/m", "share_of_atoms": 0.733, "formation_energy_eV_per_atom": -1.286, "structure_is_from": "the Materials Project"}, {"formula": "Zr3P", "space_group": "P4_2/n", "share_of_atoms": 0.267, "formation_energy_eV_per_atom": -0.944, "structure_is_from": "the Materials Project"}], "energy_above_that_mixture_meV_per_atom": 6}, "notes_on_the_results": {"notes": ["Through its 2 to 5 P, each Zr shares a face with 0 to 1 Zr, edges with 0 to 11 Zr, and corners with 12 to 16 Zr (Zr–P–Zr 67 to 145°).", "Another structure of this formula, one built by analogy with a form of Hf₂P, in space group Pnnm, lies 4 meV per atom below the crystal, which counts as a tie, and has nearly the same volume.", "The relaxed crystal is itself among the listed phases, one from the Materials Project, and the Materials Project or the COD lists a sample in its space group.", "No lower state came from starting with parallel or opposed spins."]}, "run_times": {"relaxation_and_ground_state": ["The learned potential PET-MAD, first guess at the structure, which DFT may not use (54 atoms): 15 s on 4 vCPUs (AMD EPYC).", "r²SCAN single point, 16 runs: from 16 s (54 atoms, 40 k-points, light settings) to 3.1 min (54 atoms, 40 k-points, spin-polarised, light settings) on 16 vCPUs, summing to 16 min.", "r²SCAN relaxation (54 atoms, 40 k-points, 7 steps): 40 s on 16 vCPUs (AMD EPYC).", "r²SCAN single point with band energies (54 atoms, 56 k-points, bands at 67 k-points): 85 s on 16 vCPUs (AMD EPYC).", "Together these used 4.8 vCPU-hours."]}}